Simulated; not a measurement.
{"formula": "BaMg2PdZn", "space_group": "P4/mmm", "property": "optical response and colour of a metal", "method": {"name": "r²SCAN", "program": "dft", "known_error": "In our tests on 21 metals, its reflectance near 633 nm missed the measured one by 4 percentage points in the median, but by 19 to 28 in copper, TiN and AuAl₂, and in an earlier test by 38 in VN."}, "notes": ["The spectrum is that of independent particles, without local fields or spin–orbit coupling. The free electrons' damping isn't calculated, but taken as 0.1 eV. The transitions between bands are smeared by 0.1 eV, and their lifetimes, which would smooth peaks and dips, are left out.", "A reflectance is a flat surface's at normal incidence, and the colour is that of its mirror reflection in daylight. They and ε are means over polarisations. The film is free-standing and has that mean ε, and the sunlight is AM1.5G. The sphere is far smaller than the wavelength, and a value for a range is a mean over photon energy.", "These are the figures of the magnetic order that is given, and can change much with that order. The plasma energy and colour can be far off if the moments are false.", "The lowest plasmon is taken as the first energy at which ε₁ rises through zero with an ε₂ under 2, or under 5 if that zero is sharp. The strongest peak of energy loss can lie far higher. Over 8 eV ε₁ often grazes zero, so the plasmon can be many eV wide, and another zero could have counted. Its energy hasn't been tested against measurement."], "caution": "The crystal's structure or ground state is in some doubt; see the notes after the results.", "structure": {"cell": {"a": 5.078, "c": 5.028}, "sites": [["Ba", "1a", 0, 0, 0], ["Mg", "2e", 0, 0.5, 0.5], ["Pd", "1d", 0.5, 0.5, 0.5], ["Zn", "1c", 0.5, 0.5, 0]], "relaxed_in": "r²SCAN", "starting_structure": "a calculated one from the Alexandria database"}, "values": {"unscreened_plasma_energy_of_free_electrons_eV": 3.75, "least_unscreened_plasma_energy_over_polarisations_eV": 3.66, "polarisation_of_plasmon_and_onset": "none, as they are those of the mean ε", "lowest_plasmon_eV": 9.74, "interband_onset_eV": null, "reflectance_percent": {"450 nm": 52, "550 nm": 44, "633 nm": 42, "650 nm": 42}, "permittivity_at_633_nm": {"ε1": 4.5, "ε2": 13}, "interband_ε2": {"0.5 eV": 23, "0.75 eV": 10, "1 eV": 6.3, "1.25 eV": 8.9, "1.5 eV": 11, "2 eV": 13, "3 eV": 10, "5 eV": 3.5}, "colour_CIELAB": {"L*": 73, "a*": 0, "b*": -7, "C*": 7}, "sunlight_absorbed_by_an_opaque_piece_percent": 51, "daylight_through_a_10_nm_film_percent": 31, "width_of_hyperbolic_range_eV": 0.0, "absorption_of_a_small_sphere_in_water_um2_per_um3": {"400 to 700 nm": 18, "700 to 1350 nm": 11}, "mean_interband_ε2_from_800_to_2500_nm": 11}, "ground_state": {"method": "r²SCAN", "program": "dft", "energy_above_hull_meV_per_atom": 85, "magnetic_order": "ferromagnetic"}, "notes_on_the_results": {"notes": ["The free electrons' plasma energy is 3.75 eV (3.7 across c and 3.9 along c). The mean ε₁ first rises through zero at 1.14 eV, but with an ε₂ of 8.7 that is too damped to count as a plasmon. The lowest zero that is sharp, or has little loss, is the plasmon at 9.74 eV.", "Up to 8 eV, the mean ε₂ of the transitions between bands has a local peak of 16 at 2.5 eV. It is already over 1 at 0.3 eV, the lowest energy that is looked at, so no onset is given. A clear window, in which it stays under 1 just above the plasmon, is looked for only where the plasmon lies under 5 eV.", "At 633 nm, depending on the polarisation, it reflects 43% across c and 40% along c, a contrast of 3 points.", "Between 0.5 and 5 eV, a small sphere of it in water absorbs with its most prominent peak at 1.08 eV, where its cross-section for each volume is 14 μm² per μm³ and ε is −3.5 + 7.0i for the polarisation that absorbs most. By 5 eV that cross-section has risen further, to 144. The sphere's plasmon needs ε₁ near −3.5 and a small ε₂.", "From 1.05 eV to 1.19 eV, ε₁ is negative for one polarisation and positive for another, and that is the widest of several such stretches. But to count as hyperbolic it has to be larger in size than ε₂ in both, and no such range is 0.05 eV wide. Within that stretch it comes nearest at 1.13 eV, where ε is −1.9 + 7.1i across c and 3.1 + 12i along c.", "The remaining notes are on the crystal's structure and ground state.", "DFT often gives a metal weak moments that the real one lacks, so this one's may not be real."]}, "run_times": {"this_property": ["r²SCAN single point with independent-particle optics (5 atoms, 686 k-points, 78 bands, k·p interpolation between the k-points, spin-polarised): 2.7 min on 4 vCPUs (Intel Xeon)."]}}